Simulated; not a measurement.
{"formula": "HgTe", "space_group": "F-43m", "property": "the elastic constants, and the bulk, shear and Young's moduli", "method": {"name": "small strains, starting from the crystal as relaxed in rVV10", "program": "VASP 6.6.1", "run_in": "rVV10", "as_run": ["VASP strained the relaxed crystal, in rVV10."], "in_general": "The cell is strained slightly along each independent direction, its atoms are relaxed, and the elastic constants are read from the stresses, in the ground state's own method and magnetic order. The moduli are Hill's means for a dense polycrystal at 0 K. They say how a perfect crystal gives at first, and nothing of when it yields or breaks. Our DFT code, VASP or ABINIT gives the forces and stresses, and our own scripts fit the constants to them. Outside our DFT code they also relax the atoms, and they correct VASP's stress for its cutoff."}, "notes": ["VASP strained the relaxed crystal, in rVV10."], "values": {"bulk_modulus_in_GPa": 36, "shear_modulus_in_GPa": 11, "Young's_modulus_in_GPa": 29}, "structure": {"cell": {"a": 6.675}, "sites": [["Hg", "4a", 0, 0, 0], ["Te", "4c", 0.25, 0.25, 0.25]], "relaxed_in": "rVV10", "starting_structure": "a measured one from the Crystallography Open Database"}, "notes_on_the_results": {"notes": ["Elastic constants in GPa (atoms relaxed under strains of about 2%): C₁₁ = 43.3, C₁₂ = 31.9, C₄₄ = 16.5.", "A polycrystal, by Hill's mean: bulk modulus 35.7 GPa, shear modulus 10.8 GPa, Young's modulus 29.4 GPa, Poisson's ratio 0.36."]}, "run_times": {"this_calculation": ["The learned potential PET-OMat, finite-difference Hessian to precondition DFT's relaxation, 2 runs (2 atoms): 11 s each on 4 vCPUs (AMD EPYC).", "VASP, rVV10 relaxation in a fixed cell for the elastic constants, 2 runs (2 atoms, 17×17×17 k-mesh): 3.5 min (2 steps) and 4.9 min (3 steps) on 16 vCPUs (AMD EPYC).", "Together these used 2.3 vCPU-hours."]}}